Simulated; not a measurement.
{"formula": "C8H7CuIN3", "space_group": "P-1", "property": "band gap", "method": {"name": "HSE06, without phonons or spin–orbit coupling, but for the values that name the coupling", "program": "dft", "known_error": "In our tests on 80 compounds of Cu or Ag, HSE06 missed the measured gap by 0.35 eV on average, and was usually too narrow."}, "notes": ["The change that spin–orbit coupling makes to the gap is from HSE06 made self-consistent with it.", "Coordinates of k are in the reciprocal axes of the conventional cell.", "The remaining notes are on the crystal's structure and ground state.", "r²SCAN binds monovalent Cu in halides too weakly against divalent Cu and the metal, by 0.3 to 0.5 eV for each Cu atom in our tests against measurement. So it makes the real CuCl, CuBr and CuI unstable, and halides with less Cu too stable."], "structure": {"cell": {"a": 8.007, "b": 8.105, "c": 8.572, "alpha": 113.85, "beta": 101.05, "gamma": 109.36}, "sites": [["Cu", "2i", 0.2248, 0.093, 0.4584], ["C", "2i", 0.1562, 0.8051, 0.0871], ["C", "2i", 0.1582, 0.6425, 0.9478], ["C", "2i", 0.2518, 0.5418, -0.0075], ["C", "2i", 0.3325, 0.7742, 0.3102], ["C", "2i", 0.3382, 0.5292, 0.6096], ["C", "2i", 0.3454, 0.6122, 0.1785], ["C", "2i", 0.4522, 0.5205, 0.2385], ["C", "2i", 0.4708, 0.715, 0.7557], ["N", "2i", 0.239, 0.8694, 0.267], ["N", "2i", 0.3861, 0.3829, 0.6142], ["N", "2i", 0.3987, 0.3189, 0.1504], ["H", "2i", 0.0841, 0.887, 0.0568], ["H", "2i", 0.0873, 0.5963, 0.8058], ["H", "2i", 0.2101, 0.4904, 0.505], ["H", "2i", 0.2537, 0.4129, 0.885], ["H", "2i", 0.2902, 0.2118, 0.0257], ["H", "2i", 0.3957, 0.8259, 0.4553], ["H", "2i", 0.4802, 0.8637, 0.8011], ["I", "2i", 0.1288, 0.9371, 0.683]], "relaxed_in": "r²SCAN+rVV10", "starting_structure": "a measured one from the Crystallography Open Database"}, "values": {"band_gap_eV": 2.61, "gap_type": "indirect", "valence_top_at": "zone-boundary point k = (0.5, −0.5, 0)", "conduction_bottom_at": "Γ", "least_direct_gap_eV": 2.67, "least_direct_gap_at": "zone-boundary point k = (0.5, −0.5, 0)", "band_gap_with_spin_orbit_eV": 2.57, "least_direct_gap_with_spin_orbit_eV": 2.62}, "ground_state": {"method": "r²SCAN+rVV10", "program": "dft", "energy_above_hull_meV_per_atom": 193, "band_gap_eV": 1.54, "band_gap_with_spin_orbit_eV": 1.52, "magnetic_order": "none"}, "notes_on_the_results": {"notes": ["The remaining notes are on the crystal's structure and ground state.", "Its volume ends 6% smaller than in the measured structure from which it began. The calculation leaves out thermal and zero-point expansion."]}, "run_times": {"this_property": ["HSE06 single point with band energies (40 atoms, 3×3×3 k-mesh, bands at 8 k-points): 39 s on 32 vCPUs (AMD EPYC).", "HSE06 single point with band energies (40 atoms, 12 k-points, bands at 1 k-point): 29 s on 16 vCPUs (AMD EPYC).", "HSE06+SOC single point with band energies (40 atoms, 12 k-points, bands at 1 k-point): 2.4 min on 32 vCPUs (AMD EPYC).", "Together these used 1.8 vCPU-hours."]}}